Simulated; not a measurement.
{"formula": "Co2SeS3", "space_group": "P-3m1", "property": "plasma frequency and Fermi velocity", "method": {"name": "r²SCAN+rVV10", "program": "The DFT code and BoltzTraP2 26.3.1", "known_error": "In our tests on 28 metals, its plasma frequencies missed the measured ones by 13% in the median and were mostly too high, most of all in the magnets Fe and FeSn, at 1.7 and 2.6 times the measured."}, "notes": ["BoltzTraP2 interpolated the bands from 13401 irreducible k-points. The sums over the Fermi surface are at 300 K, without spin–orbit coupling. The plasma frequency is Drude's, unscreened. All electrons are taken to have one mean free path λ, which isn't calculated. Correlations that make electrons heavier are left out."], "caution": "The crystal's structure or ground state is in some doubt; see the notes after the results.", "structure": {"cell": {"a": 6.645, "c": 4.902}, "sites": [["Co", "1a", 0, 0, 0], ["Co", "3e", 0.5, 0, 0], ["Se", "2d", "1/3", "2/3", 0.276], ["S", "6i", 0.1676, 0.8324, 0.7671]], "relaxed_in": "r²SCAN+rVV10", "starting_structure": "a calculated one from the Alexandria database"}, "values": {"plasma_frequency_eV": 3.7, "rms_fermi_velocity_1e5_m_per_s": 3.31, "resistivity_times_mean_free_path_1e-16_ohm_m2": 13.4, "lowest_plasma_frequency_eV": 2.9, "highest_plasma_frequency_eV": 4.03, "resistivity_times_mean_free_path_along_best_axis_1e-16_ohm_m2": 11.3, "resistivity_times_mean_free_path_along_worst_axis_1e-16_ohm_m2": 21.1}, "ground_state": {"method": "r²SCAN+rVV10", "program": "dft", "energy_above_hull_meV_per_atom": 116, "magnetic_order": "none"}, "notes_on_the_results": {"notes": ["The plasma frequency is 4.03 eV in the ab plane and 2.90 along c, with a root mean square of 3.70. On their own k-mesh, these sums have 0.74 states per eV and atom at the Fermi level.", "The resistivity times λ is 11.3 × 10⁻¹⁶ Ω m² in the ab plane and 21.1 along c, with a harmonic mean of 13.4.", "The remaining notes are on the crystal's structure and ground state.", "The crystal's relaxation moved far from the starting structure.", "The crystal's relaxation began in space group C2/m with 12 atoms in the primitive cell, and ended within 0.03 Å of the higher symmetry of space group P-3m1."]}, "run_times": {"this_property": ["r²SCAN+rVV10 single point with band energies, 26 runs (12 atoms, 240 k-points): from 9 s (bands at 112 k-points) to 37 s (bands at 1,218 k-points) on 16 vCPUs, summing to 11 min.", "BoltzTraP2, band interpolation and Boltzmann transport, 4 runs (12 atoms, 6 bands): from 2 s (112 irreducible k-points) to 28 s (2,263 irreducible k-points) on 4 vCPUs (AMD EPYC), summing to 38 s.", "BoltzTraP2, band interpolation and Boltzmann transport, 2 runs (12 atoms, 6 bands): 85 s (6,253 irreducible k-points) and 8.3 min (13,401 irreducible k-points) on 32 vCPUs (Intel Xeon).", "Together these used 8.2 vCPU-hours."]}}